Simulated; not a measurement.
{"material": "amorphous SiO₂/largely crystalline HfO₂ with an oxide layer of 50% Mo and 50% Yb", "family": "dipole layers between amorphous silica and largely crystalline hafnia", "design": {"dopant": "Yb", "codopant": "Mo", "share": 50}, "added_cations_1e14_per_cm2": {"Mo": 3.63, "Yb": 3.63}, "method": "Learned potentials made this structure. NEP89 quenched the two films, and PET-MAD relaxed them, and then, with every mass set to 25 u, melted the middle of the stack at 5000 K, held it at 3200 K for 4.5 ps, cooled it to 1400 K in 9 ps and then to 100 K, and relaxed it. r²SCAN in VASP at 420 eV (PAW, Γ point, dipole correction) then relaxed it for up to 12 steps, towards 0.12 eV/Å. Atoms tagged 0 stayed where the potentials put them, and those tagged 2 moved as one body. A threshold shift is the vacuum step of a blank, which is the same stack with a layer of HfO₂, less this stack's. The learned potential is poor for open 4f shells, so it melted Lu in place of Yb, and only the DFT relaxation tells the two apart. There Yb is trivalent, with its 4f electrons held in the core, so their levels are left out of the gap. Our DFT code has no PAW file of Eu, Gd or Yb with 4f in the core, so VASP calculated these cells. The undoped ones are our DFT code's.", "check_against_measurements": "This method missed its check: for six elements, differences between mean shifts were 0.32 V off, where 0.25 was allowed and predicting no change gives 0.44. That supports a large change's direction, and not its size. The other quantities are unchecked. No measured shift was compared for Mo. No measured shift was compared for Yb.", "limits": "There is no silicon channel, gate metal or fixed charge, and the layer was put at the interface by hand. The potentials have no explicit long-range electrostatics. PET-MAD's energies favour large dipoles more than r²SCAN's do, so it probably exaggerates differences between layers. The slab's free faces can set its gap. The melt's height is fixed by an assumed volume for each oxide, which the added thickness mostly repeats.", "note": "This is one small glass. Its step scatters from glass to glass by 0.6 to 1.2 V, depending on the layer, so only the mean of many is a prediction. A state's shares are of its weight inside VASP's PAW spheres, and another division would give other shares.", "zero_of_the_shifts": "The blank only adds HfO₂ to HfO₂, which should shift nothing, yet its vacuum step lies 0.26 ± 0.05 V from that of the stack with no layer, for an unknown cause. So the zero of these shifts is unsure by about that much, and those from the blank were mostly more negative than the measured ones. This layer's mean shift is negative from the blank and positive from the stack with no layer, so the calculation doesn't show which way it moves a threshold.", "threshold_shift_of_all_cells_V": {"mean": -0.118, "standard_error": 0.078, "cells": 128, "mean_from_the_stack_with_no_layer": 0.147}, "r2SCAN": {"vacuum_step_hafnia_less_silica_eV": -2.284, "slab_gap_eV": 1.882, "highest_filled_state_shares": {"Si": 0.01, "O": 0.96, "Hf": 0.0, "Mo": 0.0, "Yb": 0.03}, "lowest_empty_state_shares": {"Si": 0.0, "O": 0.26, "Hf": 0.04, "Mo": 0.68, "Yb": 0.02}, "threshold_shift_V": 0.418, "largest_force_left_eV_per_angstrom": 0.204, "dopants": {"Mo": {"effective_coordination_number": 4.25, "oxygen_bond_angstrom": 1.806, "share_of_its_oxygens_on_Si": 0.06, "share_of_its_oxygens_on_Hf": 0.44}, "Yb": {"effective_coordination_number": 5.58, "oxygen_bond_angstrom": 2.188, "share_of_its_oxygens_on_Si": 0.21, "share_of_its_oxygens_on_Hf": 0.54}}, "Si_O_Si_bridges": 43, "oxygens_on_one_Si": 10, "O_O_bonds": 0}, "structure_from_the_learned_potentials": {"cell_angstrom": [10.5, 10.5, 30.0], "elements": "Si O O O O Si O Si O O O O O O O O Si O O O O Si Si O Si Si Si Si O O O O O O O O O Si O O O Si Si O O O Si O Si Si Si Si O O Si O O O O O O O Si Si O O Si Si O Si O O O O O O O Hf O O O O O O Hf Hf Hf Hf Hf Hf Hf O O Hf Hf Hf Hf Hf Hf Hf Hf Hf Hf O O O O O Hf O O O Hf O O Hf O O O O O O O O O O O O O Hf O O Hf O O O O O Hf O O O O O Mo O O O Yb O O Yb O O O Yb O O Mo O O O O O O Mo O Yb Mo O", "tags": "00000110011001011111111110001000100000011011111001110100100101001111111022111212111212111222212111111221221221112122111222122212221122221112211211111111111111111111111111", "positions_angstrom": [[9.438, 1.567, 7.381], [3.667, 6.087, 7.54], [10.252, 8.343, 5.76], [7.912, 2.169, 7.533], [0.241, 3.894, 8.662], [9.791, 9.861, 11.852], [1.026, 9.06, 15.857], [0.986, 3.529, 7.288], [6.335, 0.138, 7.295], [5.814, 3.915, 10.709], [4.549, 6.061, 11.869], [3.45, 8.221, 9.063], [4.907, 9.695, 5.403], [1.615, 2.385, 10.233], [9.073, 8.654, 8.259], [2.465, 3.204, 12.555], [0.242, 5.798, 12.595], [3.883, 5.93, 14.768], [0.606, 5.606, 10.976], [2.006, 4.022, 15.245], [4.058, 1.948, 10.95], [4.765, 5.189, 10.577], [5.952, 2.442, 15.1], [1.408, 6.134, 13.684], [10.147, 4.938, 9.77], [6.342, 1.71, 7.65], [2.511, 9.424, 8.473], [1.383, 8.343, 5.964], [9.818, 8.768, 10.652], [2.467, 2.821, 7.411], [5.47, 8.047, 7.344], [5.261, 2.635, 6.834], [6.423, 1.39, 11.718], [9.355, 0.16, 6.6], [1.267, 4.969, 6.614], [10.402, 2.577, 6.525], [9.43, 6.233, 9.0], [3.481, 10.419, 5.815], [10.253, 1.352, 8.774], [1.799, 10.314, 9.595], [5.26, 6.238, 9.409], [2.72, 5.62, 6.294], [2.351, 5.637, 14.964], [9.146, 3.945, 10.593], [5.982, 1.781, 9.203], [3.341, 4.399, 10.246], [2.86, 3.039, 10.987], [7.583, 8.795, 6.015], [6.082, 9.27, 6.48], [5.608, 2.301, 10.662], [7.916, 6.719, 12.24], [9.022, 7.724, 9.628], [2.229, 6.995, 5.53], [10.495, 0.697, 11.293], [9.071, 9.065, 6.671], [2.196, 9.582, 5.245], [6.858, 1.247, 14.369], [1.453, 8.596, 7.57], [3.56, 4.339, 5.627], [7.825, 7.28, 10.665], [3.37, 10.364, 7.455], [9.525, 6.891, 12.673], [4.518, 7.212, 8.352], [3.714, 2.834, 6.314], [6.195, 10.277, 17.22], [10.122, 4.367, 13.048], [7.527, 1.197, 12.869], [8.801, 3.938, 12.187], [0.164, 0.901, 14.781], [0.797, 1.049, 9.943], [4.819, 1.871, 16.183], [3.457, 1.497, 5.384], [0.291, 9.768, 22.729], [3.795, 1.994, 22.937], [5.432, 5.793, 21.07], [4.951, 3.011, 13.947], [9.187, 8.691, 21.165], [7.294, 0.522, 24.318], [5.732, 3.13, 21.132], [7.289, 9.767, 22.73], [4.078, 5.364, 18.856], [1.62, 5.915, 20.38], [2.155, 0.558, 20.734], [5.541, 6.928, 24.748], [7.496, 5.504, 20.879], [3.793, 0.52, 24.316], [7.353, 2.112, 20.394], [5.247, 1.358, 18.091], [0.258, 7.459, 20.37], [2.042, 8.359, 23.213], [9.042, 3.112, 23.233], [9.04, 4.486, 24.702], [2.043, 1.672, 24.753], [7.836, 4.301, 17.432], [5.542, 8.358, 23.213], [0.214, 4.176, 20.248], [2.349, 6.222, 18.462], [3.08, 2.626, 14.275], [0.129, 0.12, 20.74], [4.114, 4.286, 20.571], [3.505, 9.513, 20.377], [7.291, 5.778, 24.328], [3.791, 5.779, 24.327], [5.423, 8.753, 20.88], [9.041, 6.927, 24.748], [5.54, 9.733, 24.68], [0.333, 6.949, 18.403], [2.04, 4.486, 24.702], [5.543, 3.11, 23.234], [9.514, 4.115, 18.616], [0.263, 1.991, 19.883], [0.213, 9.357, 19.239], [0.291, 5.778, 24.326], [2.64, 0.646, 14.362], [3.79, 4.518, 22.748], [0.293, 0.522, 24.316], [3.629, 0.293, 18.751], [6.026, 7.434, 17.206], [6.198, 0.412, 20.021], [0.291, 4.52, 22.746], [5.542, 4.486, 24.702], [7.292, 4.52, 22.747], [1.887, 8.504, 21.149], [0.292, 1.997, 22.938], [9.045, 9.731, 24.681], [2.041, 6.928, 24.746], [6.933, 5.154, 19.005], [3.792, 7.242, 22.931], [0.291, 7.241, 22.93], [9.042, 8.357, 23.213], [9.5, 5.906, 20.76], [8.775, 3.417, 21.092], [2.044, 3.11, 23.233], [9.043, 1.67, 24.755], [7.292, 7.241, 22.93], [7.294, 1.996, 22.939], [9.458, 0.254, 17.245], [9.491, 2.991, 16.288], [2.245, 1.973, 19.232], [5.545, 1.671, 24.755], [2.043, 9.733, 24.681], [2.225, 3.34, 20.974], [7.006, 2.422, 18.483], [3.787, 9.767, 22.728], [10.385, 1.45, 16.405], [7.973, 9.245, 18.772], [7.318, 7.445, 20.268], [1.815, 6.222, 16.413], [0.196, 4.742, 16.872], [8.58, 0.529, 20.734], [6.858, 7.424, 13.167], [9.879, 8.566, 17.313], [1.572, 4.183, 18.531], [2.858, 8.572, 13.769], [7.684, 5.093, 12.365], [5.409, 6.995, 19.256], [8.393, 10.334, 12.555], [8.47, 2.492, 12.764], [7.395, 9.372, 20.383], [5.444, 8.916, 14.864], [1.463, 1.672, 17.257], [8.232, 8.68, 15.881], [3.405, 7.934, 19.049], [8.877, 5.737, 16.624], [4.112, 2.777, 19.104], [1.617, 9.644, 14.295], [0.33, 9.344, 13.036], [4.796, 7.256, 13.462], [6.506, 8.827, 16.232], [6.807, 3.546, 15.867]]}, "structure_after_r2SCAN": {"cell_angstrom": [10.5, 10.5, 30.0], "elements": "Si O O O O Si O Si O O O O O O O O Si O O O O Si Si O Si Si Si Si O O O O O O O O O Si O O O Si Si O O O Si O Si Si Si Si O O Si O O O O O O O Si Si O O Si Si O Si O O O O O O O Hf O O O O O O Hf Hf Hf Hf Hf Hf Hf O O Hf Hf Hf Hf Hf Hf Hf Hf Hf Hf O O O O O Hf O O O Hf O O Hf O O O O O O O O O O O O O Hf O O Hf O O O O O Hf O O O O O Mo O O O Yb O O Yb O O O Yb O O Mo O O O O O O Mo O Yb Mo O", "tags": "00000110011001011111111110001000100000011011111001110100100101001111111022111212111212111222212111111221221221112122111222122212221122221112211211111111111111111111111111", "positions_angstrom": [[9.438, 1.567, 7.381], [3.667, 6.087, 7.54], [10.252, 8.343, 5.76], [7.912, 2.169, 7.533], [0.241, 3.894, 8.662], [9.844, 9.89, 11.821], [1.1, 9.329, 15.77], [0.986, 3.529, 7.288], [6.335, 0.138, 7.295], [5.889, 3.928, 10.672], [4.67, 6.077, 11.847], [3.45, 8.221, 9.063], [4.907, 9.695, 5.403], [1.676, 2.395, 10.2], [9.073, 8.654, 8.259], [2.471, 3.281, 12.522], [0.351, 5.84, 12.485], [4.031, 6.025, 14.73], [0.679, 5.624, 10.881], [2.091, 4.174, 15.118], [4.106, 1.984, 10.995], [4.84, 5.196, 10.55], [5.974, 2.62, 14.841], [1.587, 6.21, 13.469], [10.163, 4.949, 9.74], [6.342, 1.71, 7.65], [2.511, 9.424, 8.473], [1.383, 8.343, 5.964], [9.833, 8.794, 10.629], [2.467, 2.821, 7.411], [5.47, 8.047, 7.344], [5.261, 2.635, 6.834], [6.532, 1.403, 11.64], [9.355, 0.16, 6.6], [1.267, 4.969, 6.614], [10.402, 2.577, 6.525], [9.43, 6.233, 9.0], [3.481, 10.419, 5.815], [10.253, 1.352, 8.774], [1.808, 10.319, 9.596], [5.302, 6.25, 9.382], [2.72, 5.62, 6.294], [2.478, 5.757, 14.785], [9.18, 3.98, 10.604], [5.947, 1.776, 9.186], [3.41, 4.419, 10.229], [2.899, 3.071, 10.975], [7.583, 8.795, 6.015], [6.082, 9.27, 6.48], [5.648, 2.318, 10.65], [8.005, 6.746, 12.249], [9.038, 7.731, 9.619], [2.229, 6.995, 5.53], [10.51, 0.744, 11.27], [9.071, 9.065, 6.671], [2.196, 9.582, 5.245], [6.874, 1.34, 14.284], [1.453, 8.596, 7.57], [3.56, 4.339, 5.627], [7.854, 7.296, 10.679], [3.37, 10.364, 7.455], [9.626, 6.922, 12.613], [4.518, 7.212, 8.352], [3.714, 2.834, 6.314], [6.161, 10.573, 16.912], [10.224, 4.432, 13.012], [7.608, 1.232, 12.813], [8.877, 3.979, 12.201], [0.288, 1.116, 14.462], [0.825, 1.076, 9.924], [4.757, 2.144, 15.91], [3.457, 1.497, 5.384], [0.275, 10.026, 22.364], [3.779, 2.252, 22.572], [5.425, 6.046, 20.722], [4.996, 3.136, 13.657], [9.164, 8.94, 20.819], [7.278, 0.779, 23.952], [5.715, 3.38, 20.794], [7.274, 10.025, 22.365], [4.045, 5.626, 18.543], [1.584, 6.171, 20.064], [2.126, 0.8, 20.376], [5.526, 7.186, 24.383], [7.469, 5.773, 20.524], [3.777, 0.778, 23.951], [7.348, 2.354, 20.101], [5.244, 1.633, 17.811], [0.231, 7.699, 20.041], [2.026, 8.617, 22.848], [9.026, 3.37, 22.868], [9.024, 4.744, 24.337], [2.027, 1.929, 24.388], [7.816, 4.556, 17.126], [5.526, 8.616, 22.848], [0.185, 4.428, 19.904], [2.323, 6.472, 18.162], [3.17, 2.729, 14.222], [0.119, 0.383, 20.394], [4.099, 4.544, 20.232], [3.468, 9.755, 20.02], [7.275, 6.036, 23.962], [3.775, 6.036, 23.962], [5.389, 9.016, 20.51], [9.025, 7.185, 24.383], [5.524, 9.99, 24.315], [0.299, 7.179, 18.083], [2.024, 4.744, 24.337], [5.527, 3.368, 22.869], [9.478, 4.391, 18.3], [0.251, 2.241, 19.526], [0.196, 9.595, 18.924], [0.276, 6.035, 23.961], [2.784, 0.738, 14.163], [3.774, 4.776, 22.383], [0.277, 0.779, 23.951], [3.656, 0.555, 18.451], [5.995, 7.751, 16.85], [6.207, 0.67, 19.689], [0.275, 4.777, 22.381], [5.526, 4.744, 24.336], [7.276, 4.778, 22.382], [1.86, 8.755, 20.81], [0.276, 2.254, 22.572], [9.029, 9.989, 24.316], [2.025, 7.185, 24.381], [6.9, 5.465, 18.654], [3.776, 7.5, 22.566], [0.275, 7.499, 22.564], [9.026, 8.615, 22.848], [9.462, 6.166, 20.427], [8.769, 3.661, 20.756], [2.028, 3.368, 22.868], [9.027, 1.928, 24.39], [7.276, 7.499, 22.565], [7.278, 2.254, 22.573], [9.508, 0.527, 16.918], [9.561, 3.236, 15.967], [2.232, 2.237, 18.906], [5.529, 1.928, 24.39], [2.027, 9.991, 24.316], [2.209, 3.593, 20.649], [6.979, 2.707, 18.216], [3.771, 10.024, 22.363], [10.462, 1.7, 16.069], [7.955, 9.562, 18.427], [7.295, 7.729, 19.908], [1.84, 6.452, 16.142], [0.169, 5.033, 16.558], [8.583, 0.774, 20.417], [6.983, 7.479, 13.2], [9.868, 8.845, 17.024], [1.533, 4.432, 18.226], [2.938, 8.584, 13.796], [7.759, 5.129, 12.407], [5.385, 7.249, 18.88], [8.464, 10.355, 12.568], [8.549, 2.531, 12.767], [7.383, 9.626, 20.041], [5.493, 9.252, 14.493], [1.549, 1.906, 16.93], [8.255, 8.998, 15.585], [3.374, 8.178, 18.725], [8.828, 5.964, 16.278], [4.088, 3.042, 18.791], [1.739, 9.765, 14.176], [0.446, 9.374, 12.948], [4.908, 7.344, 13.378], [6.519, 9.149, 15.892], [6.824, 3.726, 15.599]]}, "run_times": ["melt and quench of 2 cells with the learned potential PET-MAD, 64 runs (170 atoms): 2,215 to 4,688 s each on 4 vCPUs (AMD EPYC, Intel Xeon).", "r²SCAN relaxation in VASP, 128 runs (170 atoms): 1,305 to 7,396 s each on 16 vCPUs (AMD EPYC, Intel Xeon).", "HSE06 single point in VASP, 4 runs (170 atoms): 1,923 to 3,424 s each on 16 vCPUs (AMD EPYC, Intel Xeon)."]}